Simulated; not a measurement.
{"formula": "Y4CoCu3", "space_group": "P4/mmm", "property": "magnetocrystalline anisotropy and orbital moments", "method": {"name": "r²SCAN with spin–orbit coupling, in the projected form, by second variation, summed by tetrahedra", "program": "dft", "known_error": "On 20 ferromagnetic metals in our tests, given their measured structures and orders, it had the measured easy direction for 16 and the anisotropy constant within a factor of two for 10, but another order can reverse its sign. r²SCAN has no unique form for spins that can tilt. On 60 random magnets with small cells, in the DFT code but with smearing, older PAW data and coarser k-meshes, the spin–orbit part in its multicollinear form, which we trust less, differed from the projected form's by a median of 21%, and had the other sign for 6. In the projected form, second variation came within 10% of self-consistent runs for 56 of the 58 of those that had both."}, "notes": ["The anisotropy is for 0 K, and includes the dipolar energy. We haven't tested the orbital moments against measurements.", "An element's sites are numbered as they come in the structure.", "The remaining notes are on the crystal's structure and ground state.", "r²SCAN puts the magnetic metals Cr, Fe and Co too low in energy beside many of their compounds, so one that has been made can seem unstable, most of all where that element is among its competing phases.", "r²SCAN can give a metal moments that are too large, or that the real one lacks, and can choose the wrong order."], "caution": "The crystal's structure or ground state is in some doubt; see the notes after the results.", "structure": {"cell": {"a": 3.444, "c": 13.824}, "sites": [["Y", "2g", 0, 0, 0.1199], ["Y", "2g", 0, 0, 0.3744], ["Co", "1c", 0.5, 0.5, 0], ["Cu", "1d", 0.5, 0.5, 0.5], ["Cu", "2h", 0.5, 0.5, 0.2477]], "relaxed_in": "r²SCAN", "starting_structure": "a guess, made by putting other elements into a known structure and scaling its cell"}, "values": {"anisotropy_constant_MJ_per_m3": -0.044, "anisotropy_energy_meV_per_magnetic_atom": -0.045, "easy_plane_at_right_angles_to": "c", "direction_is_clear_of_the_k_point_error": true, "spin_magnetisation_T": 0.06, "orbital_moments_μB": {"spins along c": {"Y1": -0.007, "Co": 0.057}, "spins along a": {"Y1": -0.005, "Co": 0.06}}}, "ground_state": {"method": "r²SCAN", "program": "dft", "energy_above_hull_meV_per_atom": 21, "magnetic_order": "ferromagnetic", "kind_of_order_is_decided_in_this_method": false}, "notes_on_the_results": {"notes": ["Spin–orbit coupling is added to the collinear state by second variation. In r²SCAN the spin moments within atomic spheres are Y1 −0.14, Co 1.52 μB.", "The spins lie in the plane at right angles to c. Along c they cost 0.045 meV per magnetic atom more, so K = −0.044 MJ/m³, to within about 0.011 from the k-points and how they are summed.", "In meV per magnetic atom, the energy along a less that along c is made of −0.041 from spin–orbit coupling in second variation with smearing, +0.003 from removing the smearing and −0.007 from the dipolar fields between the atoms (without a sample's shape). Half the change in each element's spin–orbit energy is Y −0.026, Co −0.023, Cu +0.008. That splits what two elements cause together equally between them, and would add up to the first part if second order were exact.", "Orbital moments are means over a site's atoms, projected on orthogonalised (Löwdin) atomic orbitals, in second variation, and positive where parallel to the atom's spin.", "The anisotropy field 2|K|/M would be 1.75 T, but no field, magnetic hardness or energy product is given as a value where μ₀M is under 0.2 T.", "The dipolar part is summed over the spin density of the run without spin–orbit coupling. It leaves out each atom's field on itself, taking an atom to be all the points that lie nearest to it. With touching spheres as the atoms, it would be −0.0060 meV per magnetic atom, in place of −0.0068.", "In its projected form, r²SCAN sees the spin density only along the direction that is being tested, so a tilt of the spins away from that direction has no exchange field.", "The finest k-mesh has 2,904 points. The directions' energies are summed on it by tetrahedra, which have no smearing but converge more slowly with the k-mesh. The density, the spin and orbital moments and the elements' shares have a Gaussian smearing of 0.1 eV. The PAW data and the cutoff, of 561 eV, are the defaults of the DFT code.", "The remaining notes are on the crystal's structure and ground state.", "The magnetic order is undecided, since the lowest states are too close to rank with confidence."]}, "run_times": {"this_property": ["r²SCAN single point (8 atoms, 363 k-points, spin-polarised): 31 s on 4 vCPUs (Intel Xeon).", "NumPy and SciPy, dipolar sum over the spin density: 6 s on 4 vCPUs (Intel Xeon).", "r²SCAN single point with force-theorem magnetic anisotropy, continued from the converged state (8 atoms, 363 k-points, 2,904-point k-mesh for the non-self-consistent bands, spin-polarised): 5.5 min on 4 vCPUs (Intel Xeon).", "Together these used 24 vCPU-minutes."]}}